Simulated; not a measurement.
{"formula": "Mn2AlC", "space_group": "P6_3/mmc", "property": "plasma frequency and Fermi velocity", "method": {"name": "r²SCAN", "program": "The DFT code and BoltzTraP2 26.3.1", "known_error": "In our tests on 28 metals, its plasma frequencies missed the measured ones by 13% in the median and were mostly too high, most of all in the magnets Fe and FeSn, at 1.7 and 2.6 times the measured."}, "notes": ["BoltzTraP2 interpolated the bands from 1828 irreducible k-points. The sums over the Fermi surface are at 300 K, without spin–orbit coupling. The plasma frequency is Drude's, unscreened. All electrons are taken to have one mean free path λ, which isn't calculated. Correlations that make electrons heavier are left out.", "These are the figures of the magnetic order that is given, and can change much with that order.", "The remaining notes are on the crystal's structure and ground state.", "r²SCAN can give a metal moments that are too large, or that the real one lacks, and can choose the wrong order."], "values": {"plasma_frequency_eV": 2.75, "rms_fermi_velocity_1e5_m_per_s": 3.16, "resistivity_times_mean_free_path_1e-16_ohm_m2": 22.5, "lowest_plasma_frequency_eV": 2.1, "highest_plasma_frequency_eV": 3.03, "resistivity_times_mean_free_path_along_best_axis_1e-16_ohm_m2": 20.5, "resistivity_times_mean_free_path_along_worst_axis_1e-16_ohm_m2": 27.9}, "structure": {"cell": {"a": 2.854, "c": 12.805}, "sites": [["Mn", "4f", "1/3", "2/3", 0.5851], ["Al", "2c", "1/3", "2/3", 0.25], ["C", "2a", 0, 0, 0]], "relaxed_in": "r²SCAN", "starting_structure": "a calculated one, made by putting other elements into a structure from the Materials Project or the Crystallography Open Database and relaxing it with the learned potential PET-OMat"}, "ground_state": {"method": "r²SCAN", "program": "dft", "energy_above_hull_meV_per_atom": 0, "magnetic_order": "antiferromagnetic"}, "notes_on_the_results": {"notes": ["The plasma frequency is 3.03 eV in the ab plane and 2.10 along c, with a root mean square of 2.75. On their own k-mesh, these sums have 0.33 states per eV and atom at the Fermi level.", "The resistivity times λ is 20.5 × 10⁻¹⁶ Ω m² in the ab plane and 27.9 along c, with a harmonic mean of 22.5."]}, "run_times": {"this_property": ["r²SCAN single point with band energies, 8 runs (8 atoms, 1,156 k-points, spin-polarised): from 13 s (bands at 111 k-points) to 22 s (bands at 914 k-points) on 16 vCPUs (AMD EPYC), summing to 2.1 min.", "BoltzTraP2, band interpolation and Boltzmann transport, 4 runs (8 atoms, 8 bands): from 6 s (111 irreducible k-points) to 23 s (1,828 irreducible k-points) on 4 vCPUs (Intel Xeon), summing to 42 s.", "Together these used 37 vCPU-minutes."]}}